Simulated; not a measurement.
{"formula": "RbPbBr2Cl", "space_group": "I4/mcm", "property": "electric field gradients and quadrupole couplings", "method": {"name": "r²SCAN+rVV10", "program": "dft", "known_error": "In our tests on 74 crystals, 83 quadrupole couplings of various elements lay typically 10% from the measured ones, and within 25% four times in five, though small ones can be far off."}, "notes": ["The gradients are for atoms at rest. Vzz is the tensor's principal value of largest size. A coupling is the size of eQVzz/h, for the isotope's tabulated quadrupole moment Q (Stone, IAEA, INDC(NDS)-0833, 2021).", "Spin–orbit coupling is left out, which can move the gradients at and beside Pb. In our tests it moved some heavy elements' by next to nothing, and Bi's in Bi₂Se₃ by over half.", "We haven't compared a gradient at Pb with measurement, so the known error doesn't cover it.", "The remaining notes are on the crystal's structure and ground state.", "Without spin–orbit coupling, the gap in r²SCAN+rVV10 of a halide of Tl or Pb is typically about 10% too narrow.", "With spin–orbit coupling a gap in r²SCAN+rVV10 is usually too narrow, so it needn't be nearer the real one than the gap without."], "values": {"sites": {"Rb": {"Vzz_1e21_V_per_m2": -3.68, "asymmetry": 0.0, "isotope": "87Rb", "quadrupole_coupling_size_MHz": 11.9, "highest_NQR_line_MHz": 5.93}, "Pb": {"Vzz_1e21_V_per_m2": 2.77, "asymmetry": 0.0}, "Br": {"Vzz_1e21_V_per_m2": 16.7, "asymmetry": 0.06, "isotope": "79Br", "quadrupole_coupling_size_MHz": 125, "highest_NQR_line_MHz": 62.4}, "Cl": {"Vzz_1e21_V_per_m2": 8.37, "asymmetry": 0.0, "Vzz_axis": "along c (towards a neighbouring Pb)", "isotope": "35Cl", "quadrupole_coupling_size_MHz": 16.5, "highest_NQR_line_MHz": 8.26}}}, "structure": {"cell": {"a": 8.075, "c": 11.376}, "sites": [["Rb", "4b", 0, 0.5, 0.25], ["Pb", "4c", 0, 0, 0], ["Br", "8h", 0.1758, 0.6758, 0], ["Cl", "4a", 0, 0, 0.25]], "relaxed_in": "r²SCAN+rVV10", "starting_structure": "a calculated one, made by putting other elements into a structure from the Materials Project or the Crystallography Open Database and relaxing it with the learned potential PET-OMat"}, "ground_state": {"method": "r²SCAN+rVV10", "program": "dft", "energy_above_hull_meV_per_atom": 54, "magnetic_order": "none"}, "notes_on_the_results": {"notes": ["By Löwdin's projections, Cl's p orbital along the axis of Vzz holds 1.71 electrons, and the two across it 1.94 each on average. These counts move charge from anions to cations, so they compare only between sites with like neighbours, and to about 0.03 electron. In our tests such counts followed large changes of a gradient, but not always those of about 10%."]}, "run_times": {"this_property": ["r²SCAN+rVV10 single point with electric field gradients (10 atoms, 5×5×5 k-mesh): 13 s on 4 vCPUs (AMD EPYC).", "r²SCAN+rVV10 single point (10 atoms, 5×5×5 k-mesh): 23 s on 4 vCPUs (Intel Xeon).", "Together these used 2.4 vCPU-minutes."]}}